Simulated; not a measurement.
{"formula": "C10H28Cl4N4O4", "space_group": "P-1", "property": "band gap", "method": {"name": "HSE06, without phonons or spin–orbit coupling, but for the values that name the coupling", "program": "dft", "known_error": "In our tests on crystals of molecules or rare-gas atoms, HSE06's gap was 2 to 4.6 eV narrower than our G₀W₀'s and 3.8 narrower than one measured band gap, though 0.3 above one edge of absorption."}, "notes": ["HSE06's band edges were sought on its k-mesh, at points where the ground state's bands lie at or near their edges, and where its own levels pointed to a narrower gap. So a place that symmetry doesn't fix is usually taken from those bands, and is only rough.", "Coordinates of k are in the reciprocal axes of the conventional cell."], "values": {"band_gap_eV": 7.01, "gap_type": "indirect", "valence_top_at": "near k = (0.28, 0.26, −0.19)", "conduction_bottom_at": "Γ", "least_direct_gap_eV": 7.06, "least_direct_gap_at": "Γ", "band_gap_with_spin_orbit_eV": 7.0}, "structure": {"cell": {"a": 7.645, "b": 8.307, "c": 8.623, "alpha": 67.17, "beta": 68.03, "gamma": 88.73}, "sites": [["C", "2i", 0.1149, 0.1019, 0.109], ["C", "2i", 0.1272, 0.309, 0.257], ["C", "2i", 0.1426, 0.291, 0.0841], ["C", "2i", 0.3769, 0.804, 0.4417], ["C", "2i", 0.3852, 0.7636, 0.283], ["H", "2i", 0.0217, 0.9702, 0.7804], ["H", "2i", 0.038, 0.3574, 0.0327], ["H", "2i", 0.1018, 0.7843, 0.3], ["H", "2i", 0.125, 0.0957, 0.9815], ["H", "2i", 0.1367, 0.4475, 0.2363], ["H", "2i", 0.1853, 0.5753, 0.6355], ["H", "2i", 0.2283, 0.725, 0.7191], ["H", "2i", 0.2385, 0.2513, 0.3017], ["H", "2i", 0.2683, 0.8154, 0.0891], ["H", "2i", 0.2828, 0.3589, 0.9783], ["H", "2i", 0.3624, 0.6216, 0.3212], ["H", "2i", 0.3831, 0.9448, 0.4092], ["H", "2i", 0.4757, 0.1793, 0.8286], ["H", "2i", 0.4995, 0.7583, 0.4736], ["O", "2i", 0.046, 0.7888, 0.5866], ["O", "2i", 0.2681, 0.023, 0.1571], ["N", "2i", 0.2067, 0.7106, 0.6106], ["N", "2i", 0.2425, 0.839, 0.208], ["Cl", "2i", 0.1759, 0.339, 0.6331], ["Cl", "2i", 0.3509, 0.7622, 0.8711]], "relaxed_in": "r²SCAN+rVV10", "starting_structure": "a measured one from the Crystallography Open Database"}, "ground_state": {"method": "r²SCAN+rVV10", "program": "dft", "energy_above_hull_meV_per_atom": 315, "band_gap_eV": 5.82, "magnetic_order": "none"}, "notes_on_the_results": {"notes": ["The gap with spin–orbit coupling is HSE06's, less the 0.01 eV that the coupling takes from the gap in r²SCAN on this structure."]}, "run_times": {"this_property": ["HSE06 single point with band energies (50 atoms, 12 k-points, bands at 7 k-points): 22 s on 16 vCPUs (AMD EPYC).", "r²SCAN single point, 2 runs (50 atoms): 5 s (3×3×3 k-mesh) and 17 s (100 k-points) on 16 vCPUs (AMD EPYC).", "r²SCAN single point with band energies, 3 runs (50 atoms, 3×3×3 k-mesh): from 7 s (bands at 15 k-points) to 17 s (bands at 125 k-points) on 16 vCPUs (AMD EPYC), summing to 40 s.", "r²SCAN+SOC single point with band energies (50 atoms, 3×3×3 k-mesh, with a search for the band edges over many further k-points): 17 s on 16 vCPUs (AMD EPYC).", "Together these used 27 vCPU-minutes.", "Of these, the runs added for a study of the band edges with spin–orbit coupling (methods run: r²SCAN, r²SCAN+SOC) used 21 vCPU-minutes.", "A calculation may also rest on runs that weren't added for it."]}}